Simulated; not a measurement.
{"formula": "Hf5Al3N", "space_group": "P6_3/mcm", "property": "Bader charges", "method": {"name": "r²SCAN, with Bader's analysis of the density", "program": "our DFT code", "known_error": "In our tests on over 100 crystals, our DFT code's and VASP's mean charges of an element differed by 0.01 e in the median, and by about 0.3 e at most, in perchlorates, where our DFT code's match a calculation with all the electrons."}, "notes": ["Sites are numbered by element in the order of the structure's list, and are given only where an element's atoms differ by 0.05 e or more.", "A Bader charge is not an oxidation state: in a salt it's usually smaller, and in an alloy it also counts how the atoms share the space.", "Our own script averages the atoms' charges, and gives any maximum of the density on a bond between two like atoms of a non-metal or metalloid to those atoms.", "Electrons between the atoms, as in an electride, count as an atom's unless the density has a maximum there.", "The values leave out spin–orbit coupling."], "structure": {"cell": {"a": 8.054, "c": 5.651}, "sites": [["Hf", "4d", "1/3", "2/3", 0], ["Hf", "6g", 0.225, 0, 0.25], ["Al", "6g", 0.5962, 0, 0.25], ["N", "2b", 0, 0, 0]], "relaxed_in": "r²SCAN", "starting_structure": "a calculated one from the Materials Project"}, "values": {"mean_charges_e": {"Hf": 1.12, "Al": -1.23, "N": -1.89}, "charges_of_unlike_sites_e": {"Hf1": 0.69, "Hf2": 1.4}, "mean_basin_volumes_Å3": {"Hf": 16.3, "Al": 21.8, "N": 11.9}}, "ground_state": {"method": "r²SCAN", "program": "our DFT code", "energy_above_hull_meV_per_atom": 50, "magnetic_order": "none"}, "run_times": {"this_property": ["Our DFT code, r²SCAN single point with Bader charges (18 atoms, 324 k-points): 56 s on 4 vCPUs (Intel Xeon)."]}}